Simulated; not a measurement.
{"formula": "BaTm2O4", "space_group": "Pnma", "property": "band gap", "method": {"name": "HSE06, without phonons or spin–orbit coupling", "program": "our DFT code"}, "notes": ["Real 4f levels can lie within the gap, and absorb light below it.", "The remaining notes are on the crystal's structure and ground state.", "Tm is calculated as trivalent, with its 4f electrons held in the core, so their moment and levels are left out. Its PAW file is pslibrary's, regenerated with an added f projector that was set by agreement with VASP.", "Tm's empty 4f level may really lie below the conduction band, and narrow the gap."], "caution": "The crystal's structure or ground state is in some doubt; see the notes after the results.", "values": {"band_gap_eV": 4.81, "gap_type": "direct", "valence_top_at": "Γ", "conduction_bottom_at": "Γ", "least_direct_gap_eV": 4.81}, "structure": {"cell": {"a": 10.304, "b": 3.39, "c": 11.943}, "sites": [["Ba", "4c", 0.2466, 0.25, 0.1497], ["Tm", "4c", 0.0725, 0.25, 0.3894], ["Tm", "4c", 0.0781, 0.25, 0.892], ["O", "4c", 0.0695, 0.25, 0.5737], ["O", "4c", 0.2908, 0.25, 0.8453], ["O", "4c", 0.3866, 0.25, 0.5176], ["O", "4c", 0.4808, 0.25, 0.2828]], "relaxed_in": "r²SCAN", "starting_structure": "a calculated one from the Materials Project"}, "ground_state": {"method": "r²SCAN", "program": "our DFT code", "energy_above_hull_meV_per_atom": 0, "band_gap_eV": 3.85, "magnetic_order_without_4f_moments": "none"}, "notes_on_the_results": {"notes": ["The remaining notes are on the crystal's structure and ground state.", "Learned potentials relaxed some other structures of this formula and put them higher, and DFT didn't calculate them, so one may still be lower."], "on_the_method": {"known_error": "In our tests on crystals other than halides to which it gave 4 to 6 eV, HSE06 missed 14 measured band gaps by 0.4 eV on average, nearly always too narrow, and 28 edges of absorption by as much, either way."}}, "run_times": {"this_property": ["Our DFT code, HSE06 single point with band energies (28 atoms, 12 k-points, bands at 4 k-points): 2.9 min on 16 vCPUs (AMD EPYC)."]}}